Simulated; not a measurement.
{"formula": "Ba2Ag2AsP", "space_group": "P-6m2", "property": "effective masses", "method": {"name": "r²SCAN+rVV10 without spin–orbit coupling or phonons, as the bare bands' conductivity masses, averaged over each edge's carriers at 300 K", "program": "The DFT code and BoltzTraP2 26.3.1", "known_error": "In our tests against HSE06 with spin–orbit coupling, r²SCAN's mean masses were 8% off for the electrons of 12 semiconductors and 13% off for the holes of nine, which were mostly too light."}, "notes": ["A carrier's mass is the harmonic mean over directions.", "The distance to the next band is the least at one k-point, among the states within 0.1 eV of the edge.", "Spin–orbit coupling splits a degenerate valence top, and can make the holes' density-of-states mass lighter."], "caution": "The crystal's structure or ground state is in some doubt; see the notes after the results.", "structure": {"cell": {"a": 4.548, "c": 8.881}, "sites": [["Ba", "2g", 0, 0, 0.2468], ["Ag", "1c", "1/3", "2/3", 0], ["Ag", "1f", "2/3", "1/3", 0.5], ["As", "1d", "1/3", "2/3", 0.5], ["P", "1e", "2/3", "1/3", 0]], "relaxed_in": "r²SCAN+rVV10", "starting_structure": "a calculated one from the Open Quantum Materials Database"}, "values": {"electron_mass_mₑ": 0.55, "electron_masses_by_direction_mₑ": {"in the ab plane": 0.43, "along c": 1.2}, "electron_density_of_states_mass_mₑ": 1.5, "effective_density_of_conduction_states_at_300_K_per_cm3": 4.6e+19, "conduction_bottom_at": "M", "distance_to_the_next_conduction_band_eV": 0.01, "hole_mass_mₑ": 0.21, "hole_masses_by_direction_mₑ": {"in the ab plane": 0.15, "along c": 0.95}, "hole_density_of_states_mass_mₑ": 0.41, "effective_density_of_valence_states_at_300_K_per_cm3": 6.6e+18, "valence_top_at": "Γ", "distance_to_the_next_valence_band_eV": 0.0}, "ground_state": {"method": "r²SCAN+rVV10", "program": "dft", "energy_above_hull_meV_per_atom": 4, "magnetic_order": "none"}, "notes_on_the_results": {"notes": ["Two bands meet at the valence top.", "The remaining notes are on the crystal's structure and ground state.", "In r²SCAN+rVV10, a gap as narrow as this crystal's is often half the real one, or less."]}, "run_times": {"this_property": ["r²SCAN+rVV10 single point with band energies, 3 runs (6 atoms, 196 k-points): from 15 s (bands at 36 k-points) to 37 s (bands at 134 k-points) on 4 vCPUs (AMD EPYC), summing to 74 s.", "r²SCAN+rVV10 single point with band energies, 3 runs (6 atoms, 196 k-points): from 7 s (bands at 185 k-points) to 15 s (bands at 320 k-points) on 16 vCPUs (AMD EPYC), summing to 31 s.", "BoltzTraP2, band interpolation and Boltzmann transport (6 atoms, 4 bands, 462 irreducible k-points): 32 s on 4 vCPUs (AMD EPYC).", "Together these used 15 vCPU-minutes."]}}